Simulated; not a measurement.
{"formula": "NaGeVSe3", "space_group": "P2_1/m", "property": "magnetic ordering temperature, exchange couplings and magnons", "method": {"name": "r²SCAN+rVV10 fit to collinear orders' energies, with a classical Monte Carlo", "program": "The DFT code and UppASD 6.0.2", "known_error": "On insulators in our tests, it came within a quarter of the measured ordering temperature for 8 of 17, and was mostly too high."}, "notes": ["These values belong to the calculated collinear order, which may well not be the real one, and another order would have others.", "The couplings are from the energies of collinear orders, with the relaxed crystal held. 12 runs were made, in cells of up to 24 atoms. The k-meshes have 40 to 84 points.", "The Curie–Weiss temperature is much rougher than an ordering temperature, and can have the wrong sign where couplings compete.", "A coupling's neighbours are the number of such pairs that an atom of its first site has, on average.", "The model lacks the coupling between spins two steps apart along a row of neighbours that repeats every 3.78 Å. Where other fits of ours had such a coupling, it made 23 of 149 otherwise stable orders unstable, so a spiral isn't ruled out for the crystal.", "With the same couplings, quantum spins S would have mean-field and Curie–Weiss temperatures (S + 1)/S times as large as these classical ones.", "The remaining notes are on the crystal's structure and ground state.", "r²SCAN+rVV10 can choose the wrong magnetic order, or give one to a crystal that really has none."], "caution": "Some of these results are doubtful; see the notes after them.", "structure": {"cell": {"a": 7.017, "b": 3.779, "c": 10.557, "beta": 102.7}, "sites": [["Na", "2e", 0.0565, 0.25, 0.1814], ["Ge", "2e", 0.3846, 0.25, 0.5578], ["V", "2e", 0.5399, 0.25, 0.1297], ["Se", "2e", 0.2581, 0.25, 0.942], ["Se", "2e", 0.6298, 0.25, 0.7646], ["Se", "2e", 0.7955, 0.25, 0.3592]], "relaxed_in": "r²SCAN+rVV10", "starting_structure": "a calculated one from the Open Quantum Materials Database"}, "values": {"curie_temperature_K": 125, "mean_field_temperature_K": 850, "curie_weiss_temperature_K": 850, "model_keeps_the_order": true, "magnon_bandwidth_meV": 376, "mean_spins_with_what_they_induce_μB": {"V": 2.0}, "chief_couplings": [{"pair": "V–V", "distance_Å": 3.27, "neighbours": 2, "J_meV": 92.3}, {"pair": "V–V", "distance_Å": 3.78, "neighbours": 2, "J_meV": 15.9}, {"pair": "V–V", "distance_Å": 8.18, "neighbours": 2, "J_meV": 1.7}]}, "ground_state": {"method": "r²SCAN+rVV10", "program": "dft", "energy_above_hull_meV_per_atom": 35, "magnetic_order": "ferromagnetic", "kind_of_order_is_decided_in_this_method": false}, "notes_on_the_results": {"notes": ["They are fitted to E = −Σ J e·e over pairs of unit vectors, so a positive J favours parallel spins. There are 4 couplings, out to 8.2 Å, which take in those of longer bonds. Of the couplings, 1 is too small to tell from none, and taken as none. The fit has no separate term for one bond within that reach, at 6.27 Å, so its coupling is either missing or taken in by others. The fit misses the energies by 1.2 meV per spin, where those energies span 190 meV per spin.", "All of one atom's couplings add up to: V +220 meV.", "In the model this order is stable against every small turn, so no spiral, canting or other order lies lower.", "In one direction its order has next to no stiffness, since its layers or chains are hardly coupled or since couplings cancel, and a lone layer or chain of such spins never quite orders. So the Monte Carlo's figure is only an estimate: the temperature at which the order spreads across the finite sample that was simulated, or across one of its layers. Whether and where the real crystal orders would depend on its anisotropy and on quantum fluctuations, which are left out.", "The magnons are from linear spin-wave theory without anisotropy, and some spins twist almost freely, at least in one direction, so no stiffness is given for the long waves.", "The remaining notes are on the crystal's structure and ground state.", "The magnetic order is undecided, since the lowest states are too close to rank with confidence.", "Calculated moments can open a gap as narrow as this crystal's in one that is really a metal, as r²SCAN's do in TaSe₂, though a real gap may also be wider."]}, "run_times": {"this_property": ["r²SCAN+rVV10 single point, 12 runs (spin-polarised): from 8 s to 44 s (both of those: 24 atoms, 40 k-points) on 16 vCPUs, summing to 3.9 min.", "UppASD, classical Heisenberg Monte Carlo temperature scan with the model's ground state and spin waves (2 spins and 6 couplings per cell, supercells of some thousands of spins): 22 s on 16 vCPUs (Intel Xeon).", "Together these used 68 vCPU-minutes."]}}